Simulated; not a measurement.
{"formula": "Ba4AsS2", "space_group": "Cmcm", "property": "magnetic moments under pressure", "method": {"name": "r²SCAN+rVV10, from cells of slightly less and more volume with the shape and atoms relaxed, at 0 K", "program": "dft", "known_error": "In our tests of r²SCAN on three strongly magnetic metals, the net moment's fall with pressure was within 12% of the measured one in two of them, but three times too small in YFe₂, and in 29 crystals whose d ln m/d ln V was 1 or more, another meta-GGA found no magnetic order in half, and typically differed by a factor of two in the rest."}, "notes": ["The remaining notes are on the crystal's structure and ground state.", "r²SCAN+rVV10 can give a metal moments that are too large, or that the real one lacks, and can choose the wrong order."], "caution": "The crystal's structure or ground state is in some doubt; see the notes after the results.", "structure": {"cell": {"a": 4.577, "b": 14.755, "c": 15.082}, "sites": [["Ba", "4a", 0, 0, 0], ["Ba", "4c", 0, 0.4533, 0.25], ["Ba", "8f", 0, 0.2734, 0.6257], ["As", "4c", 0, 0.1153, 0.25], ["S", "8f", 0, 0.366, 0.058]], "relaxed_in": "r²SCAN+rVV10", "starting_structure": "a calculated one from the Alexandria database"}, "values": {"log_moment_slope_with_log_volume": 0.34, "hydrostatic_bulk_modulus_GPa": 34.0}, "ground_state": {"method": "r²SCAN+rVV10", "program": "dft", "energy_above_hull_meV_per_atom": 63, "magnetic_order": "ferromagnetic", "kind_of_order_is_decided_in_this_method": false}, "notes_on_the_results": {"notes": ["With 2% less and more volume (steps of 0.02 in ln V), and the shape and atoms relaxed, in the same magnetic order, the pressure changes by +0.71 and −0.65 GPa, which is a bulk modulus of 34.0 GPa. Each 1% of volume changes a by 0.25%, b by 0.36% and c by 0.39%.", "The integral of the spin density's size, which is 0.14 μB per atom, changes by −0.84% when squeezed and by +0.51% when stretched, so d ln m/d ln V is 0.34. The net moment changes by −0.010 and +0.007 μB per formula unit.", "The remaining notes are on the crystal's structure and ground state.", "The magnetic order is undecided, since a rougher run with opposed spins, which are slight within the atomic spheres, ended near or below parallel spins and wasn't followed up.", "The ground state's bands, in r²SCAN+rVV10, touch or overlap only slightly, and that functional can close a real gap."]}, "run_times": {"this_property": ["r²SCAN+rVV10 relaxation in a fixed cell, 6 runs (14 atoms, 192 k-points, spin-polarised): from 36 s (1 step) to 2.3 min (4 steps) on 16 vCPUs (Intel Xeon), summing to 6.8 min."]}}